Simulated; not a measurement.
{"material": "amorphous SiO₂/largely crystalline HfO₂ with an oxide layer of 75% Ce and 25% Ta", "family": "dipole layers between amorphous silica and largely crystalline hafnia", "design": {"dopant": "Ce", "codopant": "Ta", "share": 25}, "added_cations_1e14_per_cm2": {"Ce": 5.44, "Ta": 1.81}, "method": "Learned potentials made this structure. NEP89 quenched the two films, and PET-MAD relaxed them, and then, with every mass set to 25 u, melted the middle of the stack at 5000 K, held it at 3200 K for 4.5 ps, cooled it to 1400 K in 9 ps and then to 100 K, and relaxed it. r²SCAN at 500 eV (PAW, Γ point, dipole correction) then relaxed it for up to 12 steps, towards 0.12 eV/Å. Atoms tagged 0 stayed where the potentials put them, and those tagged 2 moved as one body. The undoped stacks' and crystalline oxides' values were calculated beforehand in the DFT code, with the same PAW files. A threshold shift is the vacuum step of a blank, which is the same stack with a layer of HfO₂, less this stack's.", "check_against_measurements": "This method missed its check: for six elements, differences between mean shifts were 0.32 V off, where 0.25 was allowed and predicting no change gives 0.44. That supports a large change's direction, and not its size. The other quantities are unchecked. No measured shift was compared for Ce.", "limits": "There is no silicon channel, gate metal or fixed charge, and the layer was put at the interface by hand. The potentials have no explicit long-range electrostatics. PET-MAD's energies favour large dipoles more than r²SCAN's do, so it probably exaggerates differences between layers. The slab's free faces can set its gap. The melt's height is fixed by an assumed volume for each oxide, which the added thickness mostly repeats.", "note": "This is one small glass. Its step scatters from glass to glass by 0.6 to 1.2 V, depending on the layer, so only the mean of many is a prediction. A state's shares are as the DFT code divides it among the atoms, and another division would give other shares.", "zero_of_the_shifts": "The blank only adds HfO₂ to HfO₂, which should shift nothing, yet its vacuum step lies 0.26 ± 0.05 V from that of the stack with no layer, for an unknown cause. So the zero of these shifts is unsure by about that much, and those from the blank were mostly more negative than the measured ones.", "threshold_shift_of_all_cells_V": {"mean": -0.373, "standard_error": 0.055, "cells": 120, "mean_from_the_stack_with_no_layer": -0.098}, "r2SCAN": {"vacuum_step_hafnia_less_silica_eV": -0.086, "slab_gap_eV": 0.404, "highest_filled_state_shares": {"Si": 0.0, "O": 0.96, "Hf": 0.04, "Ce": 0.0, "Ta": 0.0}, "lowest_empty_state_shares": {"Si": 0.0, "O": 0.04, "Hf": 0.0, "Ce": 0.96, "Ta": 0.0}, "threshold_shift_V": -1.831, "largest_force_left_eV_per_angstrom": 0.099, "dopants": {"Ce": {"effective_coordination_number": 4.71, "oxygen_bond_angstrom": 2.235, "share_of_its_oxygens_on_Si": 0.23, "share_of_its_oxygens_on_Hf": 0.69}, "Ta": {"effective_coordination_number": 4.95, "oxygen_bond_angstrom": 1.938, "share_of_its_oxygens_on_Si": 0.09, "share_of_its_oxygens_on_Hf": 0.64}}, "Si_O_Si_bridges": 43, "oxygens_on_one_Si": 10, "O_O_bonds": 0}, "structure_from_the_learned_potentials": {"cell_angstrom": [10.5, 10.5, 29.0], "elements": "Si Si O O Si O Si O O O O O Si O O O Si O O O O Si O O Si O O O O O Si O O O O O O Si O O Si O O O Si O O O O O O Si O Si O O O Si O Si Si O Si Si Si Si Si O Si O Si O O O O Hf O Hf O O Hf O O Hf Hf Hf O Hf Hf O Hf O O O O O O O O Hf Hf O O O Hf Hf O Hf O O O O O Hf O O Hf Hf O O O Hf O O O O O Hf O O O Hf Hf O O O O Hf Hf Hf O O O O O O Ce O O Ce O O Ce Ta O O O Ce O O O Ce O O O Ta O Ce O", "tags": "1110110010101001010011110011100110001110111001110010000001111010000001102221222211111211211112222121222122122211211222111121112111222122112121211111111111111111111111111", "positions_angstrom": [[8.742, 8.68, 11.014], [9.032, 5.344, 12.411], [9.456, 7.681, 9.835], [8.092, 8.083, 7.529], [0.324, 3.204, 8.787], [9.69, 8.914, 12.284], [3.524, 4.917, 7.555], [3.116, 3.634, 6.61], [2.592, 7.938, 9.451], [4.098, 6.416, 5.063], [3.86, 1.038, 12.613], [0.769, 2.7, 5.634], [3.056, 10.185, 12.214], [2.774, 8.664, 6.033], [2.64, 6.227, 7.196], [7.677, 1.781, 9.455], [5.498, 5.743, 5.695], [0.822, 4.733, 9.052], [1.29, 6.825, 5.107], [4.812, 10.078, 5.627], [4.997, 8.945, 10.064], [4.824, 3.422, 9.723], [9.366, 3.766, 12.677], [2.822, 10.222, 10.624], [6.309, 0.128, 5.821], [5.06, 5.32, 7.202], [2.462, 6.628, 12.266], [6.178, 6.725, 9.616], [3.643, 4.415, 9.124], [6.863, 2.955, 7.264], [2.055, 2.389, 6.59], [5.076, 2.057, 8.873], [1.75, 10.165, 13.141], [10.346, 6.828, 7.448], [1.585, 2.335, 8.148], [8.13, 5.674, 8.542], [0.929, 2.149, 12.483], [7.787, 0.916, 10.811], [6.284, 0.881, 11.446], [6.619, 6.899, 5.639], [10.046, 2.532, 11.817], [10.257, 2.714, 10.211], [7.261, 8.192, 11.463], [3.594, 10.123, 8.062], [2.75, 7.057, 5.802], [7.912, 5.415, 11.219], [6.255, 4.147, 9.677], [5.095, 6.883, 11.9], [6.418, 1.572, 5.062], [9.166, 7.465, 5.207], [8.392, 10.036, 10.228], [3.431, 10.082, 6.456], [10.021, 4.987, 5.697], [7.791, 7.989, 5.922], [2.642, 0.963, 6.092], [6.151, 4.342, 5.088], [6.517, 0.387, 7.406], [5.856, 7.773, 10.778], [3.937, 8.941, 12.779], [3.499, 9.284, 9.47], [5.222, 1.869, 12.213], [9.66, 3.036, 7.617], [7.141, 5.446, 9.805], [9.029, 7.041, 8.368], [10.364, 6.546, 5.837], [6.956, 3.012, 5.631], [6.589, 1.735, 8.292], [8.534, 3.008, 5.235], [9.867, 3.431, 6.042], [10.418, 5.951, 11.81], [3.833, 7.308, 12.799], [7.341, 9.453, 5.369], [5.943, 7.359, 23.932], [8.335, 9.108, 21.925], [3.135, 0.358, 23.88], [5.722, 1.703, 19.281], [5.614, 2.109, 22.121], [9.752, 0.355, 22.41], [5.942, 0.359, 23.932], [3.086, 9.11, 21.923], [0.04, 9.462, 14.017], [4.447, 0.901, 15.204], [7.092, 0.052, 18.787], [1.276, 0.882, 17.576], [1.973, 5.799, 14.503], [7.086, 9.108, 23.51], [2.14, 10.349, 16.088], [9.285, 2.118, 19.418], [4.501, 7.359, 22.406], [4.497, 3.266, 20.101], [3.153, 9.068, 19.814], [9.107, 8.883, 15.413], [7.377, 2.841, 19.413], [5.614, 5.608, 22.12], [3.085, 2.11, 21.923], [0.693, 0.355, 23.936], [3.085, 5.612, 21.923], [9.586, 7.511, 20.253], [8.383, 3.859, 23.884], [5.352, 7.084, 18.639], [1.838, 5.606, 23.51], [5.942, 3.86, 23.934], [0.363, 9.107, 22.122], [0.727, 7.573, 14.565], [7.088, 5.608, 23.511], [1.838, 2.106, 23.51], [9.512, 3.786, 17.725], [7.087, 2.107, 23.511], [0.693, 3.856, 23.938], [3.134, 3.858, 23.878], [2.415, 5.619, 16.369], [4.452, 7.516, 20.325], [8.335, 2.11, 21.926], [0.365, 7.927, 18.812], [5.655, 1.903, 17.38], [3.135, 7.359, 23.881], [9.75, 7.356, 22.411], [4.502, 3.859, 22.406], [9.4, 0.303, 20.324], [4.988, 7.035, 16.659], [0.076, 4.99, 15.315], [9.457, 6.728, 15.499], [0.363, 5.606, 22.124], [0.881, 1.939, 19.436], [10.4, 0.906, 14.723], [6.278, 9.377, 16.18], [0.362, 2.107, 22.125], [8.033, 10.077, 16.77], [9.612, 3.952, 20.286], [9.623, 1.113, 17.516], [0.694, 7.356, 23.935], [1.839, 9.105, 23.509], [9.751, 3.856, 22.411], [7.842, 6.354, 16.554], [8.384, 7.359, 23.885], [8.384, 0.357, 23.883], [2.009, 7.429, 19.65], [8.157, 9.189, 19.852], [4.502, 0.36, 22.407], [0.993, 4.653, 17.317], [5.613, 9.109, 22.12], [7.367, 3.685, 15.584], [8.335, 5.61, 21.925], [7.636, 1.187, 15.607], [8.539, 6.097, 13.758], [2.374, 3.911, 13.987], [8.095, 5.201, 19.29], [6.156, 5.238, 18.424], [10.464, 6.48, 17.491], [4.243, 9.316, 16.001], [4.251, 8.945, 18.142], [3.875, 6.82, 14.329], [2.082, 1.922, 14.315], [5.825, 2.229, 15.514], [3.115, 1.663, 18.332], [1.438, 9.746, 18.791], [4.439, 0.326, 20.29], [9.298, 2.696, 15.737], [4.804, 3.818, 15.65], [5.913, 2.44, 13.515], [2.087, 4.286, 19.001], [1.326, 6.402, 10.301], [9.194, 9.027, 18.125], [1.185, 2.702, 16.442], [8.835, 1.436, 11.911], [2.669, 2.721, 19.768], [7.105, 7.525, 19.341], [6.063, 5.516, 15.737], [4.574, 3.027, 11.258]]}, "structure_after_r2SCAN": {"cell_angstrom": [10.5, 10.5, 29.0], "elements": "Si Si O O Si O Si O O O O O Si O O O Si O O O O Si O O Si O O O O O Si O O O O O O Si O O Si O O O Si O O O O O O Si O Si O O O Si O Si Si O Si Si Si Si Si O Si O Si O O O O Hf O Hf O O Hf O O Hf Hf Hf O Hf Hf O Hf O O O O O O O O Hf Hf O O O Hf Hf O Hf O O O O O Hf O O Hf Hf O O O Hf O O O O O Hf O O O Hf Hf O O O O Hf Hf Hf O O O O O O Ce O O Ce O O Ce Ta O O O Ce O O O Ce O O O Ta O Ce O", "tags": "1110110010101001010011110011100110001110111001110010000001111010000001102221222211111211211112222121222122122211211222111121112111222122112121211111111111111111111111111", "positions_angstrom": [[8.749, 8.663, 11.048], [8.995, 5.293, 12.343], [9.463, 7.672, 9.835], [8.092, 8.083, 7.529], [0.314, 3.187, 8.777], [9.693, 8.892, 12.308], [3.524, 4.917, 7.555], [3.116, 3.634, 6.61], [2.632, 7.86, 9.315], [4.098, 6.416, 5.063], [3.761, 0.986, 12.45], [0.769, 2.7, 5.634], [2.943, 10.128, 12.188], [2.774, 8.664, 6.033], [2.64, 6.227, 7.196], [7.679, 1.76, 9.444], [5.498, 5.743, 5.695], [0.813, 4.716, 9.017], [1.29, 6.825, 5.107], [4.812, 10.078, 5.627], [4.972, 8.935, 10.074], [4.799, 3.408, 9.685], [9.32, 3.717, 12.662], [2.696, 10.05, 10.601], [6.309, 0.128, 5.821], [5.06, 5.32, 7.202], [2.379, 6.742, 12.054], [6.142, 6.71, 9.599], [3.62, 4.41, 9.114], [6.863, 2.955, 7.264], [2.055, 2.389, 6.59], [5.061, 2.042, 8.843], [1.649, 10.171, 13.109], [10.346, 6.828, 7.448], [1.585, 2.335, 8.148], [8.13, 5.674, 8.542], [0.882, 2.072, 12.363], [7.74, 0.867, 10.781], [6.217, 0.819, 11.358], [6.619, 6.899, 5.639], [9.978, 2.488, 11.772], [10.188, 2.718, 10.176], [7.26, 8.147, 11.454], [3.594, 10.123, 8.062], [2.75, 7.057, 5.802], [7.874, 5.344, 11.167], [6.226, 4.13, 9.617], [5.062, 6.897, 11.9], [6.418, 1.572, 5.062], [9.166, 7.465, 5.207], [8.379, 9.996, 10.224], [3.431, 10.082, 6.456], [10.021, 4.987, 5.697], [7.791, 7.989, 5.922], [2.642, 0.963, 6.092], [6.151, 4.342, 5.088], [6.517, 0.387, 7.406], [5.848, 7.758, 10.767], [3.821, 8.908, 12.849], [3.484, 9.227, 9.435], [5.135, 1.786, 12.113], [9.66, 3.036, 7.617], [7.106, 5.428, 9.764], [9.029, 7.041, 8.368], [10.364, 6.546, 5.837], [6.956, 3.012, 5.631], [6.589, 1.735, 8.292], [8.534, 3.008, 5.235], [9.867, 3.431, 6.042], [10.393, 5.88, 11.76], [3.74, 7.275, 12.726], [7.341, 9.453, 5.369], [5.512, 7.222, 23.755], [7.904, 8.971, 21.748], [2.705, 0.221, 23.703], [5.348, 1.576, 19.152], [5.183, 1.972, 21.944], [9.321, 0.218, 22.233], [5.512, 0.222, 23.756], [2.655, 8.972, 21.746], [0.008, 9.507, 14.124], [3.987, 0.911, 15.074], [6.749, -0.004, 18.654], [0.867, 0.783, 17.407], [1.739, 5.771, 14.459], [6.656, 8.971, 23.333], [1.546, 10.145, 15.842], [8.883, 1.93, 19.292], [4.07, 7.221, 22.229], [4.1, 3.116, 19.91], [2.748, 8.951, 19.657], [8.899, 8.892, 15.308], [7.0, 2.783, 19.17], [5.183, 5.471, 21.943], [2.654, 1.972, 21.746], [0.263, 0.218, 23.759], [2.654, 5.474, 21.746], [9.153, 7.39, 20.072], [7.953, 3.722, 23.707], [4.928, 6.975, 18.448], [1.408, 5.468, 23.334], [5.512, 3.722, 23.757], [-0.067, 8.97, 21.946], [0.59, 7.545, 14.56], [6.657, 5.47, 23.334], [1.408, 1.969, 23.333], [9.175, 3.778, 17.519], [6.657, 1.97, 23.334], [0.262, 3.719, 23.761], [2.703, 3.721, 23.702], [2.186, 5.521, 16.308], [4.04, 7.404, 20.135], [7.904, 1.972, 21.749], [-0.033, 7.857, 18.682], [5.248, 1.744, 17.254], [2.704, 7.222, 23.705], [9.32, 7.219, 22.234], [4.071, 3.722, 22.229], [9.026, 0.136, 20.156], [4.735, 7.091, 16.442], [-0.146, 4.96, 15.195], [9.225, 6.738, 15.397], [-0.068, 5.469, 21.947], [0.46, 1.817, 19.261], [10.129, 1.005, 14.559], [5.941, 9.446, 15.981], [-0.068, 1.97, 21.948], [7.73, 10.039, 16.625], [9.188, 3.805, 20.098], [9.255, 1.03, 17.357], [0.264, 7.219, 23.758], [1.409, 8.968, 23.332], [9.32, 3.719, 22.234], [7.56, 6.316, 16.345], [7.953, 7.222, 23.708], [7.953, 0.22, 23.706], [1.593, 7.328, 19.515], [7.733, 9.036, 19.698], [4.072, 0.223, 22.23], [0.686, 4.576, 17.2], [5.182, 8.972, 21.943], [6.988, 3.644, 15.503], [7.904, 5.473, 21.748], [7.338, 1.191, 15.509], [8.436, 6.067, 13.638], [2.125, 3.958, 13.771], [7.72, 5.011, 19.045], [5.755, 5.154, 18.108], [10.176, 6.418, 17.34], [3.912, 9.26, 15.847], [3.839, 8.854, 17.956], [3.695, 6.639, 14.194], [1.93, 1.979, 14.246], [5.492, 2.163, 15.421], [2.688, 1.521, 18.138], [1.06, 9.654, 18.612], [4.027, 0.217, 20.104], [8.984, 2.702, 15.524], [4.433, 3.708, 15.488], [5.771, 2.304, 13.46], [1.692, 4.146, 18.905], [1.265, 6.428, 10.208], [8.787, 8.918, 17.972], [0.884, 2.65, 16.308], [8.753, 1.419, 11.892], [2.272, 2.555, 19.62], [6.657, 7.426, 19.142], [5.743, 5.458, 15.587], [4.551, 3.019, 11.218]]}, "run_times": ["melt and quench of 2 cells with the learned potential PET-MAD, 64 runs (169 atoms): 2,068 to 5,326 s each on 4 vCPUs (AMD EPYC, Intel Xeon).", "r²SCAN relaxation, 127 runs (169 atoms): 461 to 5,617 s each on 16 vCPUs (AMD EPYC, Intel Xeon).", "HSE06 single point, 4 runs (169 atoms): 771 to 1,297 s each on 16 vCPUs (AMD EPYC, Intel Xeon)."]}